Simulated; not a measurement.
{"formula": "Ba3Ge2B6O16", "space_group": "P-1", "property": "effective masses", "method": {"name": "r²SCAN without spin–orbit coupling or phonons, as the bare bands' conductivity masses, averaged over each edge's carriers at 300 K", "program": "The DFT code and BoltzTraP2 26.3.1"}, "notes": ["A carrier's mass is the harmonic mean over directions.", "The distance to the next band is the least at one k-point, among the states within 0.1 eV of the edge.", "Coordinates of k are in the reciprocal axes of the conventional cell.", "The remaining notes are on the crystal's structure and ground state.", "The gap in r²SCAN is typically 20 to 30% too narrow, by our tests."], "caution": "Some of these results are doubtful; see the notes after them.", "values": {"electron_mass_mₑ": 0.67, "electron_masses_by_direction_mₑ": {"at 9° from a": 0.6, "at 7° from the normal to the ab plane": 0.66, "at 7° from b": 0.78}, "electron_density_of_states_mass_mₑ": 0.65, "effective_density_of_conduction_states_at_300_K_per_cm3": 1.3e+19, "conduction_bottom_at": "Γ", "distance_to_the_next_conduction_band_eV": 0.92, "hole_mass_mₑ": 7.9, "hole_masses_by_direction_mₑ": {"at 28° from the normal to the ab plane": 3.8, "at 12° from the normal to the ac plane": 12, "at 19° from a": 28}, "hole_density_of_states_mass_mₑ": 8.2, "effective_density_of_valence_states_at_300_K_per_cm3": 5.9e+20, "valence_top_at": "zone-boundary point k = (0, 0, 0.5)", "distance_to_the_next_valence_band_eV": 0.0}, "structure": {"cell": {"a": 5.106, "b": 7.651, "c": 8.637, "alpha": 77.39, "beta": 77.34, "gamma": 88.25}, "sites": [["Ba", "1a", 0, 0, 0], ["Ba", "2i", 0.1184, 0.5788, 0.7408], ["Ge", "2i", 0.2714, 0.1697, 0.558], ["B", "2i", 0.3086, 0.756, 0.2949], ["B", "2i", 0.4605, 0.3044, 0.9729], ["B", "2i", 0.4701, 0.0918, 0.2463], ["O", "2i", 0.0169, 0.7177, 0.3713], ["O", "2i", 0.1945, 0.3222, 0.9956], ["O", "2i", 0.2676, 0.1766, 0.3556], ["O", "2i", 0.29, 0.9556, 0.6784], ["O", "2i", 0.3662, 0.9393, 0.2035], ["O", "2i", 0.3707, 0.6334, 0.1806], ["O", "2i", 0.4128, 0.775, 0.9028], ["O", "2i", 0.4591, 0.7033, 0.4265]], "relaxed_in": "r²SCAN", "starting_structure": "a measured one from the Crystallography Open Database"}, "ground_state": {"method": "r²SCAN", "program": "dft", "energy_above_hull_meV_per_atom": 0, "magnetic_order": "none"}, "notes_on_the_results": {"on_the_method": {"known_error": "We have no test on bands as narrow as its holes', whose masses depend strongly on the functional, and whose real carriers often hop as small polarons, while in our tests the electrons' masses of 12 semiconductors were 8% off HSE06's."}}, "run_times": {"this_property": ["r²SCAN single point with band energies, 5 runs (27 atoms, 36 k-points): from 14 s (bands at 86 k-points) to 31 s (bands at 320 k-points) on 16 vCPUs (AMD EPYC), summing to 1.9 min.", "BoltzTraP2, band interpolation and Boltzmann transport (27 atoms, 4 bands, 612 irreducible k-points): 5 s on 4 vCPUs (AMD EPYC).", "Together these used 32 vCPU-minutes."]}}